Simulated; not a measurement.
{"formula": "VCoRuIr", "space_group": "Pmmm", "property": "electric field gradients and quadrupole couplings", "method": {"name": "r²SCAN", "program": "dft", "known_error": "These runs use the DFT code's usual PAW data, as the ground state did."}, "notes": ["The gradients are for atoms at rest. Vzz is the tensor's principal value of largest size. A coupling is the size of eQVzz/h, for the isotope's tabulated quadrupole moment Q (Stone, IAEA, INDC(NDS)-0833, 2021).", "Spin–orbit coupling is left out, which can move the gradients at and beside Ir. In our tests it moved some heavy elements' by next to nothing, and Bi's in Bi₂Se₃ by over half.", "The gradients are those of the magnetic state, whose order, uneven filling of the orbitals or slight distortion can give a site a gradient or an asymmetry that the structure's symmetry forbids. Where it makes a site's atoms differ, the largest is given. An NQR line leaves out the hyperfine field of that order, which would split it.", "The remaining notes are on the crystal's structure and ground state.", "r²SCAN puts the magnetic metals Cr, Fe and Co too low in energy beside many of their compounds, so one that has been made can seem unstable, most of all where that element is among its competing phases.", "r²SCAN can give a metal moments that are too large, or that the real one lacks, and can choose the wrong order."], "caution": "Some of these results are doubtful; see the notes after them.", "structure": {"cell": {"a": 3.596, "b": 3.762, "c": 3.779}, "sites": [["V", "1a", 0, 0, 0], ["Co", "1g", 0, 0.5, 0.5], ["Ru", "1f", 0.5, 0.5, 0], ["Ir", "1d", 0.5, 0, 0.5]], "relaxed_in": "r²SCAN", "starting_structure": "a calculated one from the Alexandria database"}, "values": {"sites": {"V": {"Vzz_1e21_V_per_m2": -1.11, "asymmetry": 0.12, "isotope": "51V", "quadrupole_coupling_size_MHz": 1.4, "highest_NQR_line_MHz": 0.299}, "Co": {"Vzz_1e21_V_per_m2": 2.5, "asymmetry": 0.99, "isotope": "59Co", "quadrupole_coupling_size_MHz": 25.4, "highest_NQR_line_MHz": 4.86}, "Ru": {"Vzz_1e21_V_per_m2": 4.41, "asymmetry": 0.47, "isotope": "101Ru", "quadrupole_coupling_size_MHz": 49.1, "highest_NQR_line_MHz": 14.1}, "Ir": {"Vzz_1e21_V_per_m2": 9.24, "asymmetry": 0.5, "Vzz_axis": "along a", "isotope": "191Ir", "quadrupole_coupling_size_MHz": 182, "highest_NQR_line_MHz": 94.9}}}, "ground_state": {"method": "r²SCAN", "program": "dft", "energy_above_hull_meV_per_atom": 67, "magnetic_order": "antiferromagnetic"}, "notes_on_the_results": {"notes": ["By Löwdin's projections in the DFT code, Ir's d orbitals hold 7.93 electrons, and dxy + dx²−y² − (dxz + dyz)/2 − dz² is −0.06, with z along the axis of Vzz. These counts move charge from anions to cations, so they compare only between sites with like neighbours, and to about 0.03 electron. A positive imbalance makes Vzz more positive, but uneven p orbitals, which aren't counted, often outweigh it.", "The gradient at Ir is less sure than the known error says.", "At V, Co and Ru, a coarser mesh of k-points may change the gradient by up to a quarter, or by 0.04 × 10²¹ V/m² where it is small.", "Where the asymmetry is near 1, Vzz's sign and axis say little."]}, "run_times": {"this_property": ["r²SCAN single point with electric field gradients (8 atoms, 3,840 k-points, spin-polarised): 2.8 min on 16 vCPUs (Intel Xeon).", "r²SCAN single point with electric field gradients on a coarser k-mesh as a check (8 atoms, 1,728 k-points, spin-polarised): 92 s on 16 vCPUs (Intel Xeon).", "r²SCAN single point (8 atoms, 2,156 k-points, spin-polarised): 57 s on 16 vCPUs (AMD EPYC).", "Together these used 84 vCPU-minutes."]}}